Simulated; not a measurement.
{"formula": "CuB2O4", "space_group": "I-42d", "property": "lattice thermal conductivity", "of": {"temperature_K": 600}, "method": {"name": "the phonons' Boltzmann equation with three-phonon, four-phonon and isotope scattering but none by spins, and wave-like tunnelling between branches, on forces from r²SCAN", "program": "The DFT code, phono3py 4.13 and FourPhonon 1.3, with our own scripts for the force constants", "known_error": "Our test against measurement left out runs that failed such a check."}, "notes": ["An element's sites are numbered in the order in which the structure lists them.", "Wavevectors q are in the reciprocal axes of the conventional cell.", "The remaining notes are on the crystal's structure and ground state.", "r²SCAN can choose the wrong magnetic order, or give one to a crystal that really has none."], "caution": "Some of these results are doubtful; see the notes after them.", "structure": {"cell": {"a": 11.483, "c": 5.626}, "sites": [["Cu", "4a", 0, 0, 0], ["Cu", "8d", 0.4182, 0.25, 0.125], ["B", "8d", 0.9995, 0.25, 0.125], ["B", "16e", 0.1477, 0.6851, 0.4473], ["O", "8d", 0.2528, 0.25, 0.125], ["O", "8d", 0.5837, 0.25, 0.125], ["O", "16e", 0.0697, 0.6588, 0.2448], ["O", "16e", 0.074, 0.1879, 0.2979]], "relaxed_in": "r²SCAN", "starting_structure": "a measured one from the Crystallography Open Database"}, "values": {"conductivity_W_per_m_K": null}, "ground_state": {"method": "r²SCAN", "program": "dft", "energy_above_hull_meV_per_atom": 0, "magnetic_order": "ferrimagnetic", "kind_of_order_is_decided_in_this_method": false}, "notes_on_the_results": {"notes": ["The conductivity isn't settled, since the mesh of phonons is too coarse for it.", "The solution itself came to 10.2 W/(m K), as a mean over directions. That and the figures below may be far off, and count as no values. The force constants were fitted to the forces in 36 randomly displaced supercells, with Born charges found by perturbation theory with PBEsol+U, on the crystal as relaxed in that, with a U of 7 eV on Cu.", "By direction, the solution came to 9.40 W/(m K) in the plane of a and b, and 11.7 along c.", "The forces are those of the ferrimagnetic state that was calculated, at 0 K. Its spins then have less symmetry than the crystal, so the fit averages the force constants over their domains, and misses the harmonic forces by 0.3%. Heat that the spins carry is left out, and so is their scattering of phonons. That scattering would lower the lattice's part, above all where the spins are disordered. In our test at 300 K, MnF₂, MnO and MnTe, and NiO and Fe₂O₃ with a U, came out at 0.7 to 1.4 times their measured conductivities, but Cr₂O₃ at 3.4 times.", "The heat capacity is 3.80 MJ/(m³ K). In displacements as large as classical thermal motion's, the cubic forces are 14% of the harmonic ones. The strongest bonds set that figure, which says little of a loosely held atom. Over all the modes, most of which carry little heat, the phonons' widths are on average 1.3% of their frequencies. Four-phonon collisions make 5% of the scattering of those that carry the heat.", "Half of the heat is carried by phonons below 85 cm⁻¹, and nine tenths below 230, in a spectrum that reaches 1195. Half is carried by free paths of over 70 nm, in modes that hold 0.29% of the heat capacity. Half is carried by phonons that are faster than 4.6 km/s, and half by those that live longer than 13 ps. These medians follow whichever modes still carry the heat, so more scattering can raise them.", "By frequency, in steps of 50 cm⁻¹ from zero, the shares of the heat are 26, 40, 15, 7, 3, 1, 1, 1 and 1%, with 5% above 450. By branch, counted from the lowest at each wavevector, the first 6 carry 34, 29, 15, 2, 1 and 0%, and the other 120 together 19%.", "These are the 8 modes with the largest shares of the heat on this mesh of 126 wavevectors, each with its number of equivalent wavevectors, its frequency, speed and lifetime, and their joint share: branch 2 at q = (1/3, 0, 0), ×4, 49 cm⁻¹, 4.8 km/s, 47 ps, 8.7%; branch 1 at q = (1/3, 0, 1/7), ×8, 64 cm⁻¹, 4.7 km/s, 27 ps, 7.3%; branch 1 at q = (1/3, 0, 0), ×4, 46 cm⁻¹, 4.6 km/s, 41 ps, 7.0%; branch 3 at q = (1/3, 0, 0), ×4, 90 cm⁻¹, 7.9 km/s, 14 ps, 6.7%; branch 2 at q = (0, 0, 1/7), ×2, 44 cm⁻¹, 5.1 km/s, 63 ps, 5.3%; branch 1 at q = (0, 0, 1/7), ×2, 44 cm⁻¹, 5.1 km/s, 63 ps, 5.3%; branch 2 at q = (1/3, 0, 1/7), ×8, 69 cm⁻¹, 5.0 km/s, 14 ps, 4.3%; branch 1 at q = (1/3, 1/3, 0), ×4, 70 cm⁻¹, 4.8 km/s, 23 ps, 3.5%. The modes nearest Γ also stand for the longer waves that the mesh misses, so their shares, and those of the lowest frequencies, depend on the mesh.", "It would be 5% higher without four-phonon scattering, 1% higher with one isotope of each element, and 1% higher by relaxation times. Tunnelling between modes gives 13% of it, or 1.3 W/(m K), which is left out of the shares of the heat above. Our own correction for the longest sound waves, which phono3py's mesh samples poorly, gives 20% of the conductivity. In grains of 100 nm, whose walls scatter every phonon, it is 6.11 W/(m K), or 60% as much. Of the heat in those grains, tunnelling aside, half is carried below 105 cm⁻¹ and nine tenths below 384, and the lowest three branches carry 61%. With the bulk crystal's tunnelling, the conductivity within such a grain is 5.66 W/(m K) along a, 5.66 along b and 7.02 along c. Tunnelling isn't calculated again for the mean values without four-phonon scattering, with one isotope of each element and in grains, but is held at 1.3 W/(m K).", "By the fitted force constants, the lowest optical mode at Γ is 110 cm⁻¹, moving the atoms mostly perpendicular to c, with 73% of its kinetic energy on Cu (73% on Cu2) and 22% on O (10% on O4); and the lowest mode of the waves that double the cell, at q = (1/2, 1/2, 0), is 100 cm⁻¹, with 60% of its kinetic energy on Cu (43% on Cu2 and 16% on Cu1) and 31% on O (11% on O3 and 10% on O4).", "A separate calculation of its harmonic spectrum, by frozen waves, found no imaginary mode at its own wavevectors.", "The remaining notes are on the crystal's structure and ground state.", "The magnetic order is undecided, since the lowest states are too close to rank with confidence.", "The gap depends on the order: in r²SCAN and on the same k-points, another state, with opposed spins and no net moment, has a gap that is 0.13 eV wider.", "Without a U, the gap in r²SCAN of a compound with moments on an open d shell can be several times too narrow."]}, "run_times": {"this_property": ["Drawing of randomly displaced supercells: 4 s on 4 vCPUs (Intel Xeon).", "r²SCAN single point, 40 runs (spin-polarised): from 25 s (126 atoms, 4 k-points) to 2.9 min (210 atoms, 9 k-points) on 16 vCPUs (AMD EPYC), summing to 46 min.", "PBEsol+U single point, 2 runs (42 atoms, 24 k-points, spin-polarised): 24 to 26 s each on 4 vCPUs (Intel Xeon).", "PBEsol+U single point (42 atoms, 160 k-points, spin-polarised): 31 s on 16 vCPUs (AMD EPYC).", "PBEsol+U search for the lowest filling of the orbitals (42 atoms, 3×3×3 k-mesh, spin-polarised, light settings): 48 s on 4 vCPUs (Intel Xeon).", "PBEsol+U relaxation (42 atoms, 24 k-points, spin-polarised, 4 steps): 13 s on 16 vCPUs (AMD EPYC).", "PBEsol+U single point with band energies, 2 runs (42 atoms, 160 k-points, spin-polarised): 57 s (bands at 12 k-points) and 72 s (bands at 37 k-points) on 16 vCPUs (Intel Xeon).", "PBEsol+U DFPT permittivity and Born charges with their ground state (42 atoms, 45 k-points, 96-point k-mesh for the field's response in a reduced basis, spin-polarised): 12 min on 16 vCPUs (AMD EPYC).", "phono3py and FourPhonon, phonon Boltzmann transport with three-phonon scattering and randomly sampled four-phonon processes, after a fit of force constants to given forces (42 atoms, 126 three-phonon q-points): 6.4 min on 16 vCPUs (Intel Xeon).", "Together these used 18 vCPU-hours."]}}